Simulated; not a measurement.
{"series": "WO2Cl2*, on the clean faces of conductors", "what_changes": "the face", "about": "These values are gathered from the members' own records, and the series may have further members that aren't given here. A pair of members is compared in the methods that have both. The methods disagree on it if two put it in opposite orders, each by more than any stated margin, and it's otherwise too close to tell if one is within that margin. Signs are counted likewise. A percentage is null where the mean size is within the margin. Agreement between methods doesn't show that they're right.", "quantities": [{"quantity": "the energy of WO2Cl2(g) → WO2Cl2*, in eV", "methods_and_checks": ["Plane-wave PAW DFT. rev-vdW-DF2 made the structures and vibrations, from starts that learned potentials proposed, and r²SCAN+rVV10, optB88-vdW and RPBE are single points on those structures. optB88-vdW is close kin to rev-vdW-DF2, so their agreement shows little, and RPBE has no dispersion, so it binds large fragments too weakly. A star marks what is adsorbed. Each fragment is alone in its cell on a clean face, where a film that grows is crowded and rough. Energies are electronic, with no zero-point energy unless they say so. Against 9 binding energies of H, O and small molecules on Ru, Rh and Ir, derived from measurements, the mean absolute error was 0.33 eV (29% of the mean size) in rev-vdW-DF2, 0.49 (43%) in r²SCAN+rVV10, 0.33 (29%) in optB88-vdW and 0.29 (25%) in RPBE. In rev-vdW-DF2, all of them were too strong. RPBE's error is mostly that of NH₃ and two alkanes, which it binds too weakly or not at all. In rev-vdW-DF2, 7 differences between them of over 0.2 eV (0.61 on average) were 25% off, and 100% had the right sign. So rev-vdW-DF2 missed our pass mark (0.2 eV and 25%, with differences under 50% off and 85% right in sign). Trends between faces are barely tested. No measured case had a halogen, a precursor or a large ligand, or was on Mo or a compound. In all 26 whole reactions that were checked against tabulated enthalpies (of metal halides, carbonyls and RuO₄), all four methods put the way from the gaseous precursor to the film too far uphill, by a mean 1.6 to 1.9 eV a molecule (47% to 57% of the mean size). Their spread doesn't show this error, and how it's shared among the steps is unknown."], "members": [{"member": "W(110)", "note": "It has a pose 0.30 eV lower in rev-vdW-DF2 that counts as broken, though its W–Cl distance is only 3.27 Å, so its energy depends on where a bond is taken to end. In DFT 1 of its 5 starts didn't stay whole, and the lowest of those became WO2Cl* + Cl*, so this minimum may be a high and short-lived one, whose energy is no guide to how strongly the face binds it.", "rev-vdW-DF2": -4.1, "r²SCAN+rVV10": -4.62, "optB88-vdW": -4.08, "RPBE": -2.31}, {"member": "tetragonal WSi₂(112)", "rev-vdW-DF2": -2.94, "r²SCAN+rVV10": -3.32, "optB88-vdW": -2.98, "RPBE": -1.45}], "agreement": {"margin": 0.05, "all methods but RPBE": {"on_each_member's_sign": {"agree": 2, "disagree": 0}, "on_each_pair's_order": {"agree": 1, "disagree": 0}}, "all methods": {"on_each_member's_sign": {"agree": 2, "disagree": 0}, "on_each_pair's_order": {"agree": 1, "disagree": 0}}, "r²SCAN+rVV10 against rev-vdW-DF2": {"on_each_member's_sign": {"agree": 2, "disagree": 0}, "on_each_pair's_order": {"agree": 1, "disagree": 0}, "mean_difference": -0.45, "mean_absolute_difference_as_percent_of_the_mean_size": 12.8, "mean_absolute_difference_in_changes_between_members_as_percent_of_their_mean_size": 12.1}, "optB88-vdW against rev-vdW-DF2": {"on_each_member's_sign": {"agree": 2, "disagree": 0}, "on_each_pair's_order": {"agree": 1, "disagree": 0}, "mean_difference": -0.01, "mean_absolute_difference_as_percent_of_the_mean_size": 0.9, "mean_absolute_difference_in_changes_between_members_as_percent_of_their_mean_size": 5.2}, "RPBE against rev-vdW-DF2": {"on_each_member's_sign": {"agree": 2, "disagree": 0}, "on_each_pair's_order": {"agree": 1, "disagree": 0}, "mean_difference": 1.64, "mean_absolute_difference_as_percent_of_the_mean_size": 46.6, "mean_absolute_difference_in_changes_between_members_as_percent_of_their_mean_size": 25.9}}}]}